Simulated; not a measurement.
{"formula": "Mg3TeO6", "space_group": "P2_1/c", "property": "refractive index and optical absorption", "method": {"name": "r²SCAN by independent particles, moved to HSE06's gap, without excitons, local fields, phonons or spin–orbit coupling", "program": "dft", "known_error": "In our tests on 54 crystals with direct gaps over 1.2 eV, it missed the refractive index measured below the gap by 3% on average, while Abbe numbers were about a quarter too high, and absorption near the edge was often only half the measured."}, "notes": ["If p, d or f levels of Te form a band edge, spin–orbit coupling mixes them, which can shrink the spread between polarisations.", "Coordinates of k are in the reciprocal axes of the conventional cell.", "The remaining notes are on the crystal's structure and ground state.", "The gap in r²SCAN is typically 20 to 30% too narrow, by our tests."], "caution": "The crystal's structure or ground state is in some doubt; see the notes after the results.", "values": {"refractive_index_at_long_wavelengths": 1.79, "electronic_permittivity": 3.2, "refractive_index_at_589_nm": 1.81, "refractive_index_at_589_nm_by_polarisation": {"along b": 1.8, "at 24° from a": 1.82, "at 58° from c": 1.82}, "birefringence_at_long_wavelengths": 0.023, "birefringence_at_589_nm": 0.025, "abbe_number": 51, "onset_of_direct_absorption_at_1_per_μm_eV": 5.3, "onset_above_band_gap_eV": 0.17, "onset_of_direct_absorption_at_10_per_μm_eV": 5.86, "direct_absorption_at_589_nm_per_μm": 0, "efficiency_of_an_ideal_solar_cell_0.5_μm_thick_by_direct_absorption_percent": 0.0}, "structure": {"cell": {"a": 5.126, "b": 5.285, "c": 9.14, "beta": 123.32}, "sites": [["Mg", "2a", 0, 0, 0], ["Mg", "4e", 0.2193, 0.0486, 0.7295], ["Te", "2d", 0.5, 0, 0.5], ["O", "4e", 0.1376, 0.1789, 0.4511], ["O", "4e", 0.2374, 0.7037, 0.4102], ["O", "4e", 0.4008, 0.0849, 0.2689]], "relaxed_in": "r²SCAN", "starting_structure": "a calculated one from the Open Quantum Materials Database"}, "ground_state": {"method": "r²SCAN", "program": "dft", "energy_above_hull_meV_per_atom": 49, "magnetic_order": "none"}, "notes_on_the_results": {"notes": ["Every transition is moved up by 1.07 eV, which makes the least direct gap 5.25 eV, as in HSE06. The band gap in HSE06 is 5.12 eV, and without phonons nothing is absorbed between the two.", "The transition across r²SCAN's least direct gap, at a point near k = (0.01, 0, 0), is allowed: its Kane energy 2|p|²/m is 2.02 eV, as a mean over polarisations. That is summed over the 2 transitions within about 0.03 eV of the lowest.", "Some polarisation reaches 1 per μm at 5.26 eV, and at 5.61 eV all of them do, a spread of 0.35 eV. The first polarisation lies nearly perpendicular to the ab plane and the last at 4° from a, 85° apart.", "Up to 12 eV, the mean ε₂, smoothed by 0.1 eV, has peaks of 1.9 at 6.8 eV and 7.3 at 11.4 eV.", "The onsets share the error of HSE06's gap. In our tests on crystals other than halides to which it gave 4 to 6 eV, HSE06 missed 14 measured band gaps by 0.4 eV on average, nearly always too narrow, and 28 edges of absorption by as much, either way.", "The remaining notes are on the crystal's structure and ground state.", "The crystal lies 49 meV per atom above another structure of this formula, one from the Materials Project in space group R-3."]}, "run_times": {"this_property": ["HSE06 single point with band energies (20 atoms, 24 k-points, bands at 5 k-points): 13 s on 16 vCPUs (AMD EPYC).", "r²SCAN single point with independent-particle optics (20 atoms, 90 k-points, 45-point k-mesh for the optics, 132 bands, k·p interpolation between the k-points): 57 s on 4 vCPUs (AMD EPYC).", "r²SCAN single point with independent-particle optics (20 atoms, 90 k-points, 1 k-point for the optics, 32 empty bands): 22 s on 4 vCPUs (AMD EPYC).", "Together these used 8.7 vCPU-minutes."]}}